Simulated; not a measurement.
{"formula": "La8Ni2Ir", "space_group": "C2/m", "property": "plasma frequency and Fermi velocity", "method": {"name": "r²SCAN", "program": "The DFT code and BoltzTraP2 26.3.1", "known_error": "In our tests on 28 metals, its plasma frequencies missed the measured ones by 13% in the median and were mostly too high, most of all in the magnets Fe and FeSn, at 1.7 and 2.6 times the measured."}, "notes": ["BoltzTraP2 interpolated the bands from 3746 irreducible k-points. The sums over the Fermi surface are at 300 K, without spin–orbit coupling. The plasma frequency is Drude's, unscreened. All electrons are taken to have one mean free path λ, which isn't calculated. Correlations that make electrons heavier are left out.", "These are the figures of the magnetic order that is given, and can change much with that order."], "caution": "The crystal's structure or ground state is in some doubt; see the notes after the results.", "structure": {"cell": {"a": 19.314, "b": 3.963, "c": 9.216, "beta": 93.89}, "sites": [["La", "4i", 0.1009, 0, 0.547], ["La", "4i", 0.1535, 0, 0.962], ["La", "4i", 0.273, 0, 0.6701], ["La", "4i", 0.4866, 0, 0.7885], ["Ni", "4i", 0.3313, 0, 0.2695], ["Ir", "2a", 0, 0, 0]], "relaxed_in": "r²SCAN", "starting_structure": "a calculated one from the Alexandria database"}, "values": {"plasma_frequency_eV": 2.19, "rms_fermi_velocity_1e5_m_per_s": 2.59, "resistivity_times_mean_free_path_1e-16_ohm_m2": 28.3, "lowest_plasma_frequency_eV": 1.91, "highest_plasma_frequency_eV": 2.33, "resistivity_times_mean_free_path_along_best_axis_1e-16_ohm_m2": 25.3, "resistivity_times_mean_free_path_along_worst_axis_1e-16_ohm_m2": 35.0, "spin_polarisation_of_current_percent": -4}, "ground_state": {"method": "r²SCAN", "program": "dft", "energy_above_hull_meV_per_atom": 42, "magnetic_order": "ferromagnetic", "kind_of_order_is_decided_in_this_method": false}, "notes_on_the_results": {"notes": ["The plasma frequency is 2.33 eV along b, 2.32 at 2° from [10−1] and 1.91 at 23° from the normal to the ab plane, with a root mean square of 2.19.", "The resistivity times λ is 25.3 × 10⁻¹⁶ Ω m² along b, 26.4 at 4° from [10−1] and 35.0 at 21° from the normal to the ab plane, with a harmonic mean of 28.3.", "The mean plasma frequency is 1.52 eV for the majority spin and 1.58 eV for the minority spin, which add in squares. In these sums the two spins have 0.46 and 0.42 states per eV and atom, with root-mean-square velocities of 2.48 and 2.70 × 10⁵ m/s. With one relaxation time, the current's spin polarisation is 4%, in favour of the minority spin.", "The remaining notes are on the crystal's structure and ground state.", "The magnetic order is undecided, since the lowest states are too close to rank with confidence. DFT often gives a metal weak moments that the real one lacks, so this one's may not be real."]}, "run_times": {"this_property": ["r²SCAN single point with band energies, 16 runs (11 atoms, 270 k-points, spin-polarised): from 1.9 min (bands at 320 k-points) to 3.4 min (bands at 625 k-points) on 16 vCPUs (AMD EPYC), summing to 37 min.", "BoltzTraP2, band interpolation and Boltzmann transport, 4 runs (11 atoms): from 5 s (17 bands, 69 irreducible k-points) to 13 s (18 bands, 1,278 irreducible k-points) on 4 vCPUs (AMD EPYC), summing to 28 s.", "BoltzTraP2, band interpolation and Boltzmann transport (11 atoms, 18 bands, 3,746 irreducible k-points): 46 s on 32 vCPUs (AMD EPYC).", "Together these used 10 vCPU-hours."]}}